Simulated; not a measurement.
{"material": "amorphous SiO₂/largely crystalline HfO₂ with an oxide layer of 75% Li and 25% Pb", "family": "dipole layers between amorphous silica and largely crystalline hafnia", "design": {"dopant": "Li", "codopant": "Pb", "share": 25}, "added_cations_1e14_per_cm2": {"Li": 5.44, "Pb": 1.81}, "method": "Learned potentials made this structure. NEP89 quenched the two films, and PET-MAD relaxed them, and then, with every mass set to 25 u, melted the middle of the stack at 5000 K, held it at 3200 K for 4.5 ps, cooled it to 1400 K in 9 ps and then to 100 K, and relaxed it. r²SCAN at 500 eV (PAW, Γ point, dipole correction) then relaxed it for up to 12 steps, towards 0.12 eV/Å. Atoms tagged 0 stayed where the potentials put them, and those tagged 2 moved as one body. The undoped stacks' and crystalline oxides' values were calculated beforehand in the DFT code, with the same PAW files. A threshold shift is the vacuum step of a blank, which is the same stack with a layer of HfO₂, less this stack's.", "check_against_measurements": "This method missed its check: for six elements, differences between mean shifts were 0.32 V off, where 0.25 was allowed and predicting no change gives 0.44. That supports a large change's direction, and not its size. The other quantities are unchecked. No measured shift was compared for Li. No measured shift was compared for Pb.", "limits": "There is no silicon channel, gate metal or fixed charge, and the layer was put at the interface by hand. The potentials have no explicit long-range electrostatics. PET-MAD's energies favour large dipoles more than r²SCAN's do, so it probably exaggerates differences between layers. The slab's free faces can set its gap. The melt's height is fixed by an assumed volume for each oxide, which the added thickness mostly repeats.", "note": "This is one small glass. Its step scatters from glass to glass by 0.6 to 1.2 V, depending on the layer, so only the mean of many is a prediction. A state's shares are as the DFT code divides it among the atoms, and another division would give other shares.", "zero_of_the_shifts": "The blank only adds HfO₂ to HfO₂, which should shift nothing, yet its vacuum step lies 0.26 ± 0.05 V from that of the stack with no layer, for an unknown cause. So the zero of these shifts is unsure by about that much, and those from the blank were mostly more negative than the measured ones.", "threshold_shift_of_all_cells_V": {"mean": -0.996, "standard_error": 0.079, "cells": 126, "mean_from_the_stack_with_no_layer": -0.726}, "r2SCAN": {"vacuum_step_hafnia_less_silica_eV": 0.102, "slab_gap_eV": 3.679, "highest_filled_state_shares": {"O": 0.96, "Si": 0.0, "Hf": 0.04, "Li": 0.0, "Pb": 0.0}, "lowest_empty_state_shares": {"O": 0.4, "Si": 0.01, "Hf": 0.09, "Li": 0.01, "Pb": 0.48}, "threshold_shift_V": -2.008, "largest_force_left_eV_per_angstrom": 0.15, "dopants": {"Li": {"effective_coordination_number": 2.87, "oxygen_bond_angstrom": 1.923, "share_of_its_oxygens_on_Si": 0.58, "share_of_its_oxygens_on_Hf": 0.5}, "Pb": {"effective_coordination_number": 3.93, "oxygen_bond_angstrom": 2.43, "share_of_its_oxygens_on_Si": 0.22, "share_of_its_oxygens_on_Hf": 0.89}}, "Si_O_Si_bridges": 45, "oxygens_on_one_Si": 6, "O_O_bonds": 0}, "structure_from_the_learned_potentials": {"cell_angstrom": [10.5, 10.5, 28.0], "elements": "O O O O O Si O Si O O O O Si O Si O Si O Si O O O O Si O Si Si Si O Si O O O Si O Si Si O Si Si O O Si O O Si O Si O O O O O O O Si Si O O O O Si O O O O O O Si O O Si O Hf O O O O Hf Hf O O Hf O O Hf O O Hf O Hf O O O O O Hf O Hf O O O O O O O Hf O O O Hf Hf Hf O O Hf O Hf Hf O O O Hf Hf Hf O O O O O O Hf Hf Hf O O Hf O O O O O O Hf Li Li Li Li Pb Li Pb Li O O O O O", "tags": "0001011101010110011000000001011011100000001011011100110001011111101111011222212112112211212122221211222212212112211212122211112221121112111112121111111111111", "positions_angstrom": [[1.98, 3.914, 7.908], [7.871, 2.614, 8.026], [5.545, 5.747, 6.53], [5.379, 8.294, 10.424], [4.013, 0.08, 5.95], [1.478, 1.506, 11.984], [3.201, 5.905, 9.892], [0.709, 4.51, 11.694], [9.98, 6.447, 5.148], [7.324, 4.56, 12.473], [4.756, 4.007, 8.297], [5.875, 1.066, 14.19], [0.583, 4.335, 8.637], [7.257, 9.836, 9.524], [4.186, 8.853, 11.335], [0.914, 9.46, 8.887], [7.845, 2.907, 6.411], [1.951, 5.429, 12.264], [2.102, 10.457, 9.467], [8.814, 4.104, 5.889], [8.344, 1.584, 5.575], [6.611, 7.559, 8.207], [1.002, 4.284, 5.494], [5.262, 9.753, 6.566], [1.362, 9.98, 6.373], [8.335, 0.04, 6.098], [10.143, 5.045, 5.988], [8.199, 10.38, 10.745], [5.351, 8.254, 5.942], [5.776, 5.029, 12.264], [9.299, 9.308, 11.116], [2.798, 0.661, 8.201], [0.759, 2.963, 12.018], [5.854, 0.476, 12.684], [2.973, 1.856, 12.582], [9.176, 7.733, 5.786], [5.084, 4.227, 6.728], [10.095, 8.07, 7.083], [2.203, 3.553, 6.32], [0.196, 9.522, 7.438], [6.27, 3.27, 6.16], [4.989, 9.603, 8.153], [4.161, 2.667, 11.879], [9.394, 0.018, 7.353], [8.675, 1.37, 10.285], [4.257, 4.637, 9.735], [2.123, 1.965, 6.015], [2.359, 6.636, 11.134], [5.364, 1.615, 11.622], [5.517, 5.133, 10.66], [6.756, 10.362, 6.437], [8.835, 9.25, 5.169], [3.447, 7.561, 12.018], [5.21, 7.243, 15.606], [10.26, 2.956, 8.81], [2.582, 0.539, 6.602], [6.294, 7.138, 6.659], [3.132, 9.642, 10.417], [7.734, 7.048, 5.978], [5.652, 6.322, 13.211], [8.432, 4.01, 10.239], [8.464, 5.129, 11.418], [8.339, 6.632, 10.997], [1.097, 7.548, 10.932], [1.518, 1.113, 10.403], [10.331, 5.324, 7.591], [3.623, 3.348, 10.512], [0.721, 4.927, 10.12], [8.77, 2.691, 9.366], [4.753, 3.87, 12.824], [3.7, 4.014, 5.911], [6.093, 8.826, 9.081], [7.026, 1.965, 16.877], [1.793, 7.288, 21.324], [5.291, 0.605, 22.852], [0.043, 0.918, 21.026], [5.29, 3.412, 22.79], [8.852, 9.454, 17.751], [8.794, 2.038, 21.319], [5.036, 1.02, 16.059], [4.807, 9.693, 12.584], [1.791, 0.605, 22.847], [1.848, 9.551, 16.296], [7.255, 4.641, 15.342], [5.294, 8.665, 22.798], [5.294, 7.289, 21.329], [9.945, 2.363, 16.819], [7.643, 7.184, 16.723], [3.544, 9.954, 22.424], [1.531, 7.369, 19.183], [0.045, 9.956, 22.422], [2.27, 6.092, 15.43], [3.542, 0.919, 21.032], [8.793, 5.853, 22.849], [5.288, 5.851, 22.852], [7.047, 8.697, 20.847], [9.202, 8.594, 15.836], [0.043, 6.171, 21.03], [8.715, 0.877, 17.241], [5.686, 7.303, 18.96], [1.791, 5.852, 22.845], [3.542, 6.172, 21.029], [1.789, 3.412, 22.785], [7.042, 6.173, 21.037], [3.353, 0.103, 15.61], [3.536, 3.442, 20.835], [0.04, 4.701, 22.414], [5.69, 10.006, 17.132], [0.042, 8.692, 20.844], [8.737, 1.925, 19.113], [10.355, 3.368, 18.573], [3.539, 4.702, 22.416], [5.292, 2.038, 21.323], [8.759, 0.033, 15.396], [9.826, 4.988, 12.372], [7.044, 9.955, 22.428], [5.235, 2.262, 19.223], [1.792, 2.037, 21.316], [7.416, 6.239, 18.506], [1.796, 8.663, 22.793], [8.791, 3.414, 22.788], [0.038, 3.443, 20.831], [1.776, 6.338, 17.404], [3.557, 3.31, 18.662], [10.468, 8.634, 18.8], [8.929, 7.305, 19.261], [7.041, 3.446, 20.837], [7.043, 0.923, 21.038], [8.794, 8.664, 22.801], [0.55, 4.869, 17.634], [0.48, 9.12, 14.92], [7.041, 4.703, 22.421], [6.978, 3.139, 18.665], [5.018, 8.203, 17.348], [0.21, 7.692, 16.952], [8.798, 0.606, 22.849], [6.951, 6.476, 14.881], [3.355, 5.116, 17.863], [3.056, 8.191, 17.147], [0.896, 10.223, 17.846], [8.556, 4.511, 18.706], [3.551, 8.696, 20.842], [8.402, 7.651, 14.203], [8.794, 7.291, 21.33], [10.178, 0.11, 14.121], [1.323, 6.327, 13.944], [8.364, 8.024, 12.26], [4.336, 7.518, 13.844], [8.272, 2.908, 14.712], [0.528, 9.274, 11.749], [4.082, 4.782, 15.634], [9.825, 7.634, 10.244], [4.037, 2.572, 16.824], [1.758, 2.56, 19.063], [7.304, 0.018, 12.14], [6.052, 4.734, 18.09], [0.76, 0.382, 12.782]]}, "structure_after_r2SCAN": {"cell_angstrom": [10.5, 10.5, 28.0], "elements": "O O O O O Si O Si O O O O Si O Si O Si O Si O O O O Si O Si Si Si O Si O O O Si O Si Si O Si Si O O Si O O Si O Si O O O O O O O Si Si O O O O Si O O O O O O Si O O Si O Hf O O O O Hf Hf O O Hf O O Hf O O Hf O Hf O O O O O Hf O Hf O O O O O O O Hf O O O Hf Hf Hf O O Hf O Hf Hf O O O Hf Hf Hf O O O O O O Hf Hf Hf O O Hf O O O O O O Hf Li Li Li Li Pb Li Pb Li O O O O O", "tags": "0001011101010110011000000001011011100000001011011100110001011111101111011222212112112211212122221211222212212112211212122211112221121112111112121111111111111", "positions_angstrom": [[1.98, 3.914, 7.908], [7.871, 2.614, 8.026], [5.545, 5.747, 6.53], [5.302, 8.201, 10.378], [4.013, 0.08, 5.95], [1.43, 1.443, 11.996], [3.146, 5.832, 9.857], [0.673, 4.455, 11.716], [9.98, 6.447, 5.148], [7.274, 4.764, 12.492], [4.756, 4.007, 8.297], [5.824, 0.928, 14.093], [0.583, 4.335, 8.637], [7.238, 9.777, 9.545], [4.13, 8.755, 11.328], [0.914, 9.46, 8.887], [7.845, 2.907, 6.411], [1.921, 5.373, 12.242], [2.096, 10.455, 9.475], [8.814, 4.104, 5.889], [8.344, 1.584, 5.575], [6.611, 7.559, 8.207], [1.002, 4.284, 5.494], [5.262, 9.753, 6.566], [1.362, 9.98, 6.373], [8.335, 0.04, 6.098], [10.143, 5.045, 5.988], [8.219, 10.321, 10.731], [5.351, 8.254, 5.942], [5.671, 4.927, 12.223], [9.309, 9.241, 11.118], [2.798, 0.661, 8.201], [0.72, 2.909, 12.061], [5.827, 0.35, 12.582], [2.951, 1.753, 12.539], [9.176, 7.733, 5.786], [5.084, 4.227, 6.728], [10.095, 8.07, 7.083], [2.203, 3.553, 6.32], [0.196, 9.522, 7.438], [6.27, 3.27, 6.16], [4.989, 9.603, 8.153], [4.138, 2.497, 11.767], [9.394, 0.018, 7.353], [8.715, 1.286, 10.224], [4.197, 4.577, 9.717], [2.123, 1.965, 6.015], [2.295, 6.557, 11.102], [5.297, 1.411, 11.457], [5.46, 5.064, 10.629], [6.756, 10.362, 6.437], [8.835, 9.25, 5.169], [3.354, 7.493, 11.98], [5.198, 6.848, 15.714], [10.26, 2.956, 8.81], [2.582, 0.539, 6.602], [6.294, 7.138, 6.659], [3.108, 9.622, 10.423], [7.734, 7.048, 5.978], [5.294, 6.105, 13.236], [8.368, 3.89, 10.322], [8.445, 5.126, 11.383], [8.365, 6.577, 10.809], [1.049, 7.472, 10.844], [1.484, 1.103, 10.397], [10.331, 5.324, 7.591], [3.582, 3.255, 10.45], [0.695, 4.868, 10.133], [8.776, 2.651, 9.37], [4.834, 3.617, 12.72], [3.7, 4.014, 5.911], [6.06, 8.794, 9.092], [7.109, 1.451, 16.664], [1.776, 6.746, 21.084], [5.274, 0.063, 22.612], [0.026, 0.376, 20.786], [5.272, 2.87, 22.55], [8.689, 8.884, 17.534], [8.777, 1.496, 21.079], [4.916, 0.553, 15.899], [4.817, 9.57, 12.541], [1.774, 0.063, 22.607], [1.687, 9.086, 15.991], [6.799, 4.185, 15.145], [5.277, 8.123, 22.558], [5.277, 6.747, 21.088], [9.991, 1.944, 16.602], [7.79, 6.538, 16.471], [3.527, 9.411, 22.183], [1.444, 6.857, 18.942], [0.027, 9.413, 22.182], [2.357, 6.06, 15.189], [3.525, 0.377, 20.792], [8.776, 5.31, 22.609], [5.271, 5.309, 22.612], [7.03, 8.155, 20.607], [9.11, 8.095, 15.605], [0.025, 5.629, 20.79], [8.907, 0.338, 17.07], [5.648, 6.776, 18.782], [1.774, 5.309, 22.605], [3.525, 5.63, 20.789], [1.772, 2.87, 22.544], [7.025, 5.631, 20.796], [3.243, -0.354, 15.386], [3.519, 2.899, 20.594], [0.023, 4.159, 22.174], [5.543, 9.611, 17.055], [0.025, 8.15, 20.604], [8.77, 1.412, 18.894], [10.367, 2.95, 18.301], [3.522, 4.16, 22.176], [5.274, 1.495, 21.083], [8.778, -0.451, 15.204], [9.787, 4.975, 12.344], [7.027, 9.413, 22.188], [5.205, 1.717, 18.982], [1.774, 1.495, 21.076], [7.349, 5.692, 18.254], [1.779, 8.121, 22.553], [8.774, 2.871, 22.548], [0.02, 2.901, 20.591], [1.765, 5.927, 17.144], [3.58, 2.898, 18.475], [10.34, 8.088, 18.562], [8.895, 6.752, 19.013], [7.024, 2.904, 20.597], [7.026, 0.38, 20.798], [8.777, 8.122, 22.561], [0.524, 4.452, 17.31], [0.413, 8.488, 14.508], [7.024, 4.16, 22.181], [6.97, 2.571, 18.454], [4.822, 7.849, 17.367], [0.191, 7.275, 16.685], [8.78, 0.064, 22.609], [6.799, 6.082, 14.727], [3.315, 4.693, 17.626], [2.878, 7.925, 17.085], [0.533, 9.841, 17.397], [8.515, 3.995, 18.439], [3.534, 8.153, 20.602], [8.178, 7.325, 13.983], [8.777, 6.749, 21.089], [10.0, -0.381, 13.81], [1.087, 6.602, 13.966], [8.327, 7.887, 12.145], [3.85, 6.921, 14.137], [8.014, 2.433, 14.701], [0.575, 9.131, 11.734], [4.105, 4.277, 15.459], [9.816, 7.603, 10.148], [4.01, 2.138, 16.62], [1.774, 2.136, 18.802], [7.326, -0.019, 12.116], [5.965, 4.165, 17.955], [0.744, 0.281, 12.772]]}, "run_times": ["melt and quench of 2 cells with the learned potential PET-MAD, 64 runs (157 atoms): 3,296 to 5,521 s each on 4 vCPUs (AMD EPYC, Intel Xeon).", "r²SCAN relaxation, 126 runs (157 atoms): 100 to 691 s each on 16 vCPUs (AMD EPYC, Intel Xeon).", "HSE06 single point, 4 runs (157 atoms): 333 to 671 s each on 16 vCPUs (AMD EPYC, Intel Xeon)."]}